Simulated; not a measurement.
{"formula": "FePtAl2", "space_group": "Fm-3m", "property": "plasma frequency and Fermi velocity", "method": {"name": "r²SCAN", "program": "The DFT code and BoltzTraP2 26.3.1", "known_error": "In our tests on 28 metals, its plasma frequencies missed the measured ones by 13% in the median and were mostly too high, most of all in the magnets Fe and FeSn, at 1.7 and 2.6 times the measured."}, "notes": ["BoltzTraP2 interpolated the bands from 625 irreducible k-points. The sums over the Fermi surface are at 300 K, without spin–orbit coupling. The plasma frequency is Drude's, unscreened. All electrons are taken to have one mean free path λ, which isn't calculated. Correlations that make electrons heavier are left out.", "These are the figures of the magnetic order that is given, and can change much with that order.", "The remaining notes are on the crystal's structure and ground state.", "r²SCAN puts the magnetic metals Cr, Fe and Co too low in energy beside many of their compounds, so one that has been made can seem unstable, most of all where that element is among its competing phases.", "r²SCAN can give a metal moments that are too large, or that the real one lacks, and can choose the wrong order."], "caution": "The crystal's structure or ground state is in some doubt; see the notes after the results.", "structure": {"cell": {"a": 5.956}, "sites": [["Fe", "4a", 0, 0, 0], ["Pt", "4b", 0.5, 0.5, 0.5], ["Al", "8c", 0.25, 0.25, 0.25]], "relaxed_in": "r²SCAN", "starting_structure": "a calculated one from the Alexandria database"}, "values": {"plasma_frequency_eV": 2.66, "rms_fermi_velocity_1e5_m_per_s": 3.44, "resistivity_times_mean_free_path_1e-16_ohm_m2": 25.6}, "ground_state": {"method": "r²SCAN", "program": "dft", "energy_above_hull_meV_per_atom": 75, "magnetic_order": "antiferromagnetic"}, "notes_on_the_results": {"notes": ["On their own k-mesh, these sums have 0.30 states per eV and atom at the Fermi level.", "The remaining notes are on the crystal's structure and ground state.", "Learned potentials relaxed some other structures of this formula and put them higher, and DFT didn't calculate them, so one may still be lower.", "In its magnetic order, a distortion strains the crystal by up to 1.7%, which is averaged out in the structure that is given."]}, "run_times": {"this_property": ["r²SCAN single point with band energies, 8 runs (16 atoms, 432 k-points, spin-polarised): from 22 s (bands at 46 k-points) to 47 s (bands at 320 k-points) on 16 vCPUs (AMD EPYC), summing to 4.6 min.", "BoltzTraP2, band interpolation and Boltzmann transport, 4 runs (16 atoms, 20 bands): from 7 s (46 irreducible k-points) to 10 s (625 irreducible k-points) on 4 vCPUs (Intel Xeon), summing to 32 s.", "Together these used 76 vCPU-minutes."]}}